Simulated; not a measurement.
{"film": "organosilicate glass (SiCOH) with CH₂ as a quarter of its bridges", "guest": "Zr", "charge": "0", "method": "Plane-wave PAW DFT in our DFT code, at Γ, in fixed periodic cells with one added atom of the guest. Many starts were proposed by a learned potential, and r²SCAN found every structure here, with a cutoff of 330 eV, coarse grids and a held total spin. Energies are single points at those structures, with a free spin and the program's search for lower electronic states, in r²SCAN, r²SCAN+rVV10 and PBEsol at 570 eV, and in HSE06 and DD-PBE0 at 510 eV. (The cutoffs are smooth, and the program's warnings quote their upper ends, 10% higher.) Another method may prefer another site, spin or path than r²SCAN's. DD-PBE0 is PBE0 with 1/ε∞ of exact exchange, here 0.44. A full shell with a wide gap was tested for a magnetic state only in r²SCAN. There is no spin–orbit coupling, and no thermal or zero-point term. A cell's highest filled and lowest empty Kohn–Sham levels are given where they lie at the guest, shifted for its images, which can put them outside the gap.", "cells": "The film is modelled by 5 periodic cells, with no surface, which were chosen from 12 for a low energy and a wide gap. Each was built from chosen groups, with no dangling bond, by Wooten, Winer and Weaire's bond switching on our own rough springs, at a chosen 1.75 g/cm³, so its chemistry is assumed, and a deposited film has more defects. The learned potential PET-MAD-S 1.6 then relaxed each, with or without a brief anneal, and kept whichever of 50 or more local disturbances lowered it, and r²SCAN+rVV10 relaxed it to zero stress. This record uses 3 of them.", "check_against_measurements": "This film and charge haven't been checked. In the method's main check, which it missed, singly charged ions' barriers in SiO₂ and As₂Se₃ were about a quarter too low. Six looser comparisons were from 56% too low to 31% too high, and four disputed or doubtful measurements were missed by factors of 2 to 9.", "known_errors": "Cells' barriers scatter by a median 21% of their mean. A missed chain leaves a barrier too high, and a missed site too low. Searched twice as hard from another seed, 11 barriers under 2.8 eV moved by a mean of 7% (37% at worst). Higher ones are usually too high: 11 moved by a mean of 12% (39% at worst), mostly downwards. The RPA, at r²SCAN's structures, differed from 113 full shells' barriers by a mean of 4%, and VASP's r²SCAN from 14 barriers by 1%. In cells four times as large, 9 barriers at charge +1 moved by a mean of 1.4%, and 3 other saddles weren't found again. Real films have rarer and deeper traps, and other defects, than a few small cells do.", "film_alone": {"atoms_in_a_cell": {"Si": 32, "C": 16, "O": 48, "H": 32}, "density_g_per_cm3": 1.85, "r²SCAN_permittivity_at_Γ_as_a_median_of_three_cells": {"static": 3.51, "optical": 2.25}, "gap_at_Γ_eV": {"r²SCAN": 5.6, "r²SCAN+rVV10": 5.43, "PBEsol": 5.04, "HSE06": 6.34, "DD-PBE0": 8.67}}, "definitions": "A cell's barrier is the highest top on the lowest chain of hops found that takes the guest from its lowest site to a site at least 10 Å away, and counts from the lowest site. The search, in r²SCAN, pulled the guest from the low sites in many directions, ran elastic bands between some of them, converged the saddles that mattered, and relaxed to both sides of each. The other methods were run only at the first site and r²SCAN's one or two highest tops, so they can miss their own highest. It's that atom's own barrier, with no field and no other defect. The charge is the whole cell's, and the barrier has no correction for its images. The film's strain energy is that of its atoms as they stand, with the guest taken away, over the untouched film. Its lasting change compares the last site with the first, each emptied and relaxed. Two of the film's atoms count as bonded up to 0.33 Å over their covalent radii's sum, unless both are Si, Ge, B or P and they share two or more N, O or C neighbours. A bond is listed as broken or made only if their distance also changes by over 0.5 Å, and a metal's contacts with metals, Si or Ge aren't listed.", "this_charge's_mean_energy_over_the_stablest_at_mid-gap_eV": {"r²SCAN": 0.0, "HSE06": 0.0}, "mean_barrier_eV": {"r²SCAN": 2.84, "r²SCAN+rVV10": 2.86, "PBEsol": 2.85, "HSE06": 2.82, "DD-PBE0": 2.99}, "methods_spread_percent_of_r²SCAN's": 6, "methods_agree_on_the_cells'_order": true, "rates": {"about": "log₁₀ of the rate a second of such a move, from each method's mean barrier, with an assumed prefactor of 10¹³ a second, no field, and the film and the charge unchanged. An error of 0.2 eV is 1.5 powers of ten at 400 °C.", "100 °C": {"r²SCAN": -25.4, "r²SCAN+rVV10": -25.6, "PBEsol": -25.5, "HSE06": -25.1, "DD-PBE0": -27.4, "r²SCAN's_slowest_and_fastest_cells": [-29.2, -21.3]}, "400 °C": {"r²SCAN": -8.3, "r²SCAN+rVV10": -8.4, "PBEsol": -8.3, "HSE06": -8.1, "DD-PBE0": -9.4, "r²SCAN's_slowest_and_fastest_cells": [-10.4, -6.0]}}, "by_cell": {"cell 1": {"search": "10 paths that a learned potential proposed, 799 pulls (327 of them drawing together atoms of the film that had lost a bond) and 21 bands met 472 sites and 90 converged saddles, in 42,560 force calls, of which the last 5,600 gained little or nothing.", "barrier_eV": {"r²SCAN": 2.85, "r²SCAN+rVV10": 2.87, "PBEsol": 2.81, "HSE06": 2.84, "DD-PBE0": 3.01}, "r²SCAN": {"lowest_site": {"film's_bonds_changed": {"broken": {"C–H": 2}}, "neighbours_Å": "H 1.83, H 1.84, C 2.36, C 2.37, O 2.47, O 2.56, O 2.72, O 2.89", "guest's_Bader_charge_e": 2.24, "cell's_moment_μB": 0, "highest_filled_level": {"over_the_film's_valence_edge_eV": 1.1, "share_on_the_guest": 0.08}, "lowest_empty_level": {"over_the_film's_valence_edge_eV": 4.57, "share_on_the_guest": 0.59}, "film's_strain_energy_eV": 10.16, "atoms_within_3.6_Å_of_the_guest_xyz": "H 1.26 0.99 0.88; H 1.36 -1.21 0.24; C -0.33 -0.34 -2.31; C -0.61 -0.31 2.26; O -2.44 0.10 0.32; O 0.26 2.37 -0.94; H -0.21 0.66 2.58; O 2.22 0.73 -1.39; H -0.02 0.63 -2.73; O -0.80 -2.78 0.17; Si -2.37 -0.21 1.97; Si 1.89 2.29 -1.06; H 3.22 0.08 1.00; Si -2.05 -0.73 -2.74; Si 0.72 -1.63 -3.11"}, "highest_top": {"distance_from_the_lowest_site_Å": 5.1, "film's_bonds_changed_since_then": {"broken": {"C–H": 1}, "made": {"C–H": 2}}, "neighbours_Å": "H 1.89, H 1.99, O 2.30, O 2.50, O 2.71, O 2.73, C 3.05", "guest's_Bader_charge_e": 1.62, "cell's_moment_μB": 0.0, "guest's_Hirshfeld_moment_μB": 0.03, "highest_filled_level": {"over_the_film's_valence_edge_eV": 3.41, "share_on_the_guest": 0.52}, "lowest_empty_level": {"over_the_film's_valence_edge_eV": 4.87, "share_on_the_guest": 0.55}, "film's_strain_energy_eV": 6.74, "atoms_within_3.6_Å_of_the_guest_xyz": "H 1.84 -0.21 0.36; H 0.83 -0.20 -1.80; O -1.65 -0.57 -1.50; O -1.04 2.24 -0.37; C 0.72 -1.46 -2.11; O 0.40 -2.66 0.35; O -2.64 0.45 0.56; Si -2.02 1.94 0.99; C -0.88 1.76 2.33; H -1.20 -1.59 2.38; Si -3.09 -0.54 -0.65; Si -1.03 -1.64 -2.65; Si 1.23 -2.92 -1.09; H -1.24 1.06 3.09; H 1.39 -1.38 -2.97"}, "hops": [{"top_eV": 2.65, "neighbours_at_the_top_Å": "H 1.87, H 2.22, O 2.33, O 2.35, C 2.37, O 2.72", "next_site_eV": 1.33, "neighbours_there_Å": "H 1.83, H 1.84, O 2.29, O 2.33, C 2.38, O 2.50", "guest_moves_Å": 4.9, "film's_largest_move_Å": 2.5, "lesser_sites_passed": 5}, {"top_eV": 2.85, "neighbours_at_the_top_Å": "H 1.89, H 1.99, O 2.30, O 2.50, O 2.71, O 2.73, C 3.05", "next_site_eV": 0.8, "neighbours_there_Å": "H 1.83, H 1.86, C 2.30, C 2.41, O 2.45, O 2.56", "guest_moves_Å": 3.4, "film's_largest_move_Å": 2.3, "lesser_sites_passed": 2}, {"top_eV": 2.6, "top_is": "the highest point of a pull or a band, as no saddle converged", "neighbours_at_the_top_Å": "H 1.84, H 2.19, C 2.23, O 2.27, O 2.32, O 2.98", "next_site_eV": 0.34, "neighbours_there_Å": "H 1.83, H 1.86, C 2.27, C 2.32, O 2.45, O 2.52", "guest_moves_Å": 4.2, "film's_largest_move_Å": 2.6, "lesser_sites_passed": 5}, {"top_eV": 2.1, "top_is": "the highest point of a pull or a band, as no saddle converged", "neighbours_at_the_top_Å": "H 1.83, H 2.18, O 2.31, C 2.34, O 2.54", "next_site_eV": 0.35, "neighbours_there_Å": "H 1.82, H 1.86, C 2.29, C 2.33, O 2.43, O 2.47", "guest_moves_Å": 0.3, "film's_largest_move_Å": 2.9}, {"top_eV": 2.77, "neighbours_at_the_top_Å": "H 1.86, H 2.06, C 2.07, H 2.08, O 2.39, O 2.44, C 2.46", "next_site_eV": 0.72, "neighbours_there_Å": "H 1.82, H 1.83, C 2.33, O 2.34, C 2.41, O 2.56", "guest_moves_Å": 0.5, "film's_largest_move_Å": 2.6}, {"top_eV": 2.33, "neighbours_at_the_top_Å": "H 1.82, H 1.85, O 2.41, C 2.42, O 2.43, O 2.48", "next_site_eV": 1.41, "neighbours_there_Å": "H 1.85, H 1.86, O 2.15, O 2.30, C 2.30, O 2.37, O 2.43", "guest_moves_Å": 3.1, "film's_largest_move_Å": 5.3, "lesser_sites_passed": 1}], "film's_bonds_changed_at_the_end": {"broken": {"C–H": 3}, "made": {"C–H": 3}}, "lasting_change_in_the_film_eV": 0.0}}, "cell 2": {"search": "10 paths that a learned potential proposed, 532 pulls (184 of them drawing together atoms of the film that had lost a bond) and 25 bands met 339 sites and 72 converged saddles, in 32,766 force calls, of which the last 4,149 gained little or nothing.", "barrier_eV": {"r²SCAN": 2.54, "r²SCAN+rVV10": 2.52, "PBEsol": 2.76, "HSE06": 2.6, "DD-PBE0": 2.68}, "r²SCAN": {"lowest_site": {"film's_bonds_changed": {"broken": {"Si–O": 1, "C–H": 1}}, "neighbours_Å": "H 1.86, O 1.93, C 2.27, O 2.28, O 2.59, Si 2.63", "guest's_Bader_charge_e": 2.23, "cell's_moment_μB": 0, "highest_filled_level": {"over_the_film's_valence_edge_eV": 1.39, "share_on_the_guest": 0.19}, "lowest_empty_level": {"over_the_film's_valence_edge_eV": 4.53, "share_on_the_guest": 0.43}, "film's_strain_energy_eV": 10.62, "atoms_within_3.6_Å_of_the_guest_xyz": "H -1.20 -1.00 1.01; O 1.26 0.39 1.40; C 1.62 -0.98 -1.25; O -0.88 1.30 -1.65; O -0.91 -1.50 -1.90; Si -0.41 2.55 -0.48; H 2.06 -0.14 -1.81; Si 0.61 -1.98 -2.39; Si 2.46 1.39 1.86; Si 2.98 -1.89 -0.46; Si -2.53 -1.52 -2.02; O 0.85 3.25 -1.26"}, "highest_top": {"distance_from_the_lowest_site_Å": 7.5, "film's_bonds_changed_since_then": {"broken": {"C–H": 1}, "made": {"Si–O": 1, "C–H": 1}}, "neighbours_Å": "H 1.87, C 2.27, H 2.29, O 2.45, Si 2.58, O 2.62, O 2.64", "guest's_Bader_charge_e": 1.6, "cell's_moment_μB": 0.0, "guest's_Hirshfeld_moment_μB": 0.05, "highest_filled_level": {"over_the_film's_valence_edge_eV": 3.94, "share_on_the_guest": 0.46}, "lowest_empty_level": {"over_the_film's_valence_edge_eV": 5.03, "share_on_the_guest": 0.51}, "film's_strain_energy_eV": 6.09, "atoms_within_3.6_Å_of_the_guest_xyz": "H -0.03 -1.42 -1.21; C 1.73 -1.14 0.92; H 0.38 2.26 0.14; O -1.36 0.68 -1.92; C 1.41 2.00 -0.19; Si 2.57 0.18 -0.10; O 0.23 0.25 2.60; O -2.54 -0.71 -0.14; H 1.85 -2.08 0.38; Si 1.08 -1.20 2.56; Si -2.64 -0.37 -1.74; H 1.98 2.65 0.49; O 0.73 1.79 -3.00"}, "hops": [{"top_eV": 2.28, "neighbours_at_the_top_Å": "O 1.91, H 2.50, Si 2.60", "next_site_eV": 1.2, "neighbours_there_Å": "H 1.85, O 1.95, O 2.37, O 2.48, C 2.72, O 2.98, Si 2.99", "guest_moves_Å": 3.1, "film's_largest_move_Å": 2.2, "lesser_sites_passed": 2}, {"top_eV": 2.52, "neighbours_at_the_top_Å": "H 1.88, H 2.35, C 2.35, O 2.42, O 2.78, O 2.81", "next_site_eV": 1.28, "neighbours_there_Å": "H 1.83, H 1.84, C 2.24, O 2.40, O 2.41, C 2.46", "guest_moves_Å": 3.1, "film's_largest_move_Å": 1.7, "lesser_sites_passed": 1}, {"top_eV": 2.33, "top_is": "the highest point of a pull or a band, as no saddle converged", "neighbours_at_the_top_Å": "H 1.88, C 2.24, H 2.29, O 2.41, O 2.44", "next_site_eV": 1.13, "neighbours_there_Å": "H 1.84, C 2.23, C 2.45, O 2.46, O 2.48, Si 2.56, O 2.96", "guest_moves_Å": 2.0, "film's_largest_move_Å": 2.0, "lesser_sites_passed": 1}, {"top_eV": 2.54, "neighbours_at_the_top_Å": "H 1.87, C 2.27, H 2.29, O 2.45, Si 2.58, O 2.62, O 2.64", "next_site_eV": 0.2, "neighbours_there_Å": "H 1.86, H 1.87, C 2.24, C 2.38, O 2.43, O 2.46, O 2.72", "guest_moves_Å": 0.4, "film's_largest_move_Å": 2.7}, {"top_eV": 2.08, "top_is": "the highest point of a pull or a band, as no saddle converged", "neighbours_at_the_top_Å": "H 1.83, H 1.91, O 2.28, C 2.48, O 2.49, O 2.80", "next_site_eV": 0.4, "neighbours_there_Å": "H 1.84, H 1.88, C 2.21, O 2.29, O 2.52, C 2.53, O 2.77", "guest_moves_Å": 0.7, "film's_largest_move_Å": 4.4, "lesser_sites_passed": 3}, {"top_eV": 2.48, "neighbours_at_the_top_Å": "H 1.88, O 2.34, H 2.38, O 2.40, O 2.43, O 2.54, C 2.58", "next_site_eV": 1.72, "neighbours_there_Å": "H 1.80, H 1.83, O 2.26, C 2.26, O 2.34, O 2.53, O 2.56, O 2.94", "guest_moves_Å": 3.7, "film's_largest_move_Å": 3.0, "lesser_sites_passed": 2}], "film's_bonds_changed_at_the_end": {"broken": {"C–H": 3}, "made": {"Si–O": 1, "C–H": 2}}, "lasting_change_in_the_film_eV": 4.27}}, "cell 3": {"search": "5 paths that a learned potential proposed, 740 pulls (338 of them drawing together atoms of the film that had lost a bond) and 29 bands met 408 sites and 89 converged saddles, in 40,371 force calls, of which the last 14,932 gained little or nothing.", "barrier_eV": {"r²SCAN": 3.13, "r²SCAN+rVV10": 3.18, "PBEsol": 2.98, "HSE06": 3.02, "DD-PBE0": 3.27}, "r²SCAN": {"lowest_site": {"film's_bonds_changed": {"broken": {"Si–O": 1, "C–H": 2}, "made": {"Si–H": 1}}, "neighbours_Å": "H 1.85, O 2.03, H 2.16, C 2.27, O 2.35, O 2.40, C 2.46", "guest's_Bader_charge_e": 2.34, "cell's_moment_μB": 0, "highest_filled_level": {"over_the_film's_valence_edge_eV": 1.17, "share_on_the_guest": 0.08}, "lowest_empty_level": {"over_the_film's_valence_edge_eV": 4.9, "share_on_the_guest": 0.53}, "film's_strain_energy_eV": 12.14, "atoms_within_3.6_Å_of_the_guest_xyz": "H -1.29 1.13 -0.69; O 1.19 0.22 1.63; H 1.87 -1.04 -0.26; C -1.20 -1.91 0.25; O -0.12 -1.15 -2.04; O -1.09 1.10 1.84; C 1.53 1.34 -1.39; H -2.09 -1.28 0.44; H 1.66 2.16 -0.68; Si 2.65 -0.04 -1.14; Si 0.32 0.95 2.74; Si -1.23 -2.36 -1.51; Si 1.00 -1.00 -3.26"}, "highest_top": {"distance_from_the_lowest_site_Å": 3.8, "film's_bonds_changed_since_then": {"broken": {"Si–H": 1, "C–H": 1}, "made": {"Si–O": 1, "C–H": 2}}, "neighbours_Å": "H 1.88, H 1.88, H 2.01, C 2.25", "guest's_Bader_charge_e": 1.7, "cell's_moment_μB": 0.0, "guest's_Hirshfeld_moment_μB": 0.04, "highest_filled_level": {"over_the_film's_valence_edge_eV": 3.08, "share_on_the_guest": 0.35}, "lowest_empty_level": {"over_the_film's_valence_edge_eV": 4.42, "share_on_the_guest": 0.54}, "film's_strain_energy_eV": 6.58, "atoms_within_3.6_Å_of_the_guest_xyz": "H 0.33 1.84 0.16; H 1.64 -0.88 -0.26; H -1.26 -0.95 -1.23; C -1.29 -0.95 1.57; H -1.72 -1.58 0.76; C 0.52 2.35 -1.09; C -1.95 -0.24 -1.81; H 1.49 1.95 -1.40; H -1.71 2.25 0.66; H -1.41 -0.03 -2.73; C -2.63 1.65 0.58; Si -2.51 0.37 1.96; Si -2.83 1.35 -1.27"}, "hops": [{"top_eV": 2.59, "neighbours_at_the_top_Å": "H 1.90, H 2.11, C 2.31, O 2.32, O 2.50, Si 2.64", "next_site_eV": 0.67, "neighbours_there_Å": "H 1.84, H 1.88, C 2.27, C 2.28, O 2.40, H 2.42", "guest_moves_Å": 2.4, "film's_largest_move_Å": 3.1, "lesser_sites_passed": 2}, {"top_eV": 2.86, "top_is": "the highest point of a pull or a band, as no saddle converged", "neighbours_at_the_top_Å": "H 1.89, H 1.93, C 2.22, H 2.36, H 2.36, H 2.53", "next_site_eV": 0.91, "neighbours_there_Å": "H 1.86, H 1.87, C 2.20, C 2.20", "guest_moves_Å": 2.1, "film's_largest_move_Å": 2.9}, {"top_eV": 3.05, "top_is": "the highest point of a pull or a band, as no saddle converged", "neighbours_at_the_top_Å": "H 1.89, H 1.95, H 2.16, C 2.22, H 2.45, H 2.48", "next_site_eV": 0.65, "neighbours_there_Å": "H 1.86, H 1.88, C 2.17, C 2.19", "guest_moves_Å": 1.8, "film's_largest_move_Å": 3.0}, {"top_eV": 3.13, "neighbours_at_the_top_Å": "H 1.88, H 1.88, H 2.01, C 2.25", "next_site_eV": 0.65, "neighbours_there_Å": "H 1.86, H 1.87, C 2.17, C 2.19", "guest_moves_Å": 0.0, "film's_largest_move_Å": 4.5, "lesser_sites_passed": 1}, {"top_eV": 2.55, "neighbours_at_the_top_Å": "H 1.92, H 1.94, H 2.00, C 2.03, C 2.21", "next_site_eV": 0.7, "neighbours_there_Å": "H 1.87, H 1.88, C 2.14, C 2.20", "guest_moves_Å": 0.6, "film's_largest_move_Å": 2.3}, {"top_eV": 2.73, "neighbours_at_the_top_Å": "H 1.85, O 2.20, O 2.24, O 2.40, O 2.72", "next_site_eV": 2.28, "neighbours_there_Å": "H 1.82, O 2.01, O 2.34, O 2.39, O 2.47, Si 2.69", "guest_moves_Å": 5.9, "film's_largest_move_Å": 3.0, "lesser_sites_passed": 12}], "film's_bonds_changed_at_the_end": {"broken": {"Si–H": 1, "C–H": 2}, "made": {"C–H": 3}}, "lasting_change_in_the_film_eV": -2.49}}}, "doubts": ["Some of these results are doubtful; see the notes after them."], "notes_on_the_results": {"doubts": ["In cell 2 the single points put the barrier far from the search's own, so an electronic state probably differs.", "In cell 2 the guest leaves the film damaged, so a lower way probably exists, which may be a collective one.", "In the single step over the highest top in cell 2, one of the film's atoms moves 2.7 Å, and the guest only 0.4 Å. That may be what frees the guest, or a lower chain may avoid it."]}, "run_times": ["further relaxations at one charge, in r²SCAN at the searches' cutoff, in our DFT code, 3 runs (129 atoms): 130 to 144 s each on one H100.", "a stretch of the search for hops, in r²SCAN at the searches' cutoff, in our DFT code, 10 runs (129 atoms): 363 to 3,108 s each on one H100.", "searches for saddles and their ends with a learned potential, and not DFT, 6 runs (129 atoms): 526 to 883 s each on one shared H100.", "saddles from proposed paths, in r²SCAN at the searches' cutoff, in our DFT code, 3 runs (129 atoms): 253 to 423 s each on one H100.", "bands that could complete a lower chain, in r²SCAN at the searches' cutoff, in our DFT code, 3 runs (129 atoms): 57 to 74 s each on one H100.", "single points in r²SCAN, with the search for lower states, in our DFT code, 11 runs (128 to 129 atoms): 206 to 2,636 s each on 8 vCPUs (AMD EPYC 9755).", "single points in r²SCAN, then r²SCAN+rVV10, then PBEsol, with the search for lower states, in our DFT code, 9 runs (129 atoms): 184 to 2,071 s each on 8 vCPUs (AMD EPYC 9755).", "single points in HSE06, then DD-PBE0, with the search for lower states, in our DFT code, 9 runs (129 atoms): 28 to 100 s each on one H100.", "relaxations of the film with the guest taken out, in r²SCAN at the searches' cutoff, in our DFT code, 3 runs (128 atoms): 457 to 959 s each on 4 vCPUs (AMD EPYC 9755)."]}